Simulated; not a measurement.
{"formula": "BaAg2Br4", "space_group": "I-42d", "property": "relaxed structure and formation energy", "method": {"name": "r²SCAN+rVV10", "program": "dft"}, "notes": ["A learned potential took the relaxation's first steps, and DFT finished it. No distortion of lower symmetry was looked for, except any that an order of spins or orbitals brings, so the crystal may be unstable against one.", "The hull is built from a list of measured and predicted phases of these elements, in the same method. Most of those were relaxed by a learned potential and then loosely by DFT, which in a few left the potential's cell as it was.", "In our tests the cohesive energies of 22 transition metals missed by 0.4 eV per atom on average, and a compound carries its elements' errors in proportion.", "Our list of phases has no other structure of this formula, so none was compared.", "r²SCAN+rVV10 puts Cu's and Ag's filled d levels too high, so such a compound's gap is typically 1 to 2 eV too narrow, and can close."], "values": {"formation_energy_eV_per_atom": -1.285, "energy_above_hull_meV_per_atom": 59, "cohesive_energy_eV_per_atom": 3.36, "band_gap_eV": 2.6, "gap_is_direct": false, "least_direct_gap_eV": 2.64, "density_g_per_cm3": 5.22, "volume_Å3_per_atom": 30.56, "magnetic_order": "none", "dimensions_of_bonding": 3, "is_polar": false, "nearest_neighbours_Å": {"Ag–Br": 2.72, "Ba–Br": 3.2}, "neighbours": {"Ag": "4 Br (2 at 2.72 and 2 at 2.74 Å) [AgBr₄, with angles of 92, 101, 138 and 143°]", "Ba": "8 Br (4 at 3.20 and 4 at 3.41 Å) [distorted BaBr₈ triangular dodecahedron]", "Br": "2 Ag at 2.72 and 2.74 Å (105° apart) and 2 Ba at 3.20 and 3.41 Å"}, "lowest_mixture_of_other_formulas": [{"formula": "AgBr", "space_group": "Fm-3m", "share_of_atoms": 0.571, "formation_energy_eV_per_atom": -0.436, "structure_is_from": "the Materials Project"}, {"formula": "BaBr2", "space_group": "Pnma", "share_of_atoms": 0.429, "formation_energy_eV_per_atom": -2.556, "structure_is_from": "the Materials Project"}], "energy_above_that_mixture_meV_per_atom": 59}, "structure": {"cell": {"a": 9.985, "c": 8.582}, "sites": [["Ag", "8d", 0.4099, 0.25, 0.125], ["Ba", "4a", 0, 0, 0], ["Br", "16e", -0.0018, 0.6876, 0.9185]], "relaxed_in": "r²SCAN+rVV10", "before_relaxation": {"source": "a calculated one from the Alexandria database", "space_group": "I-42d", "cell": {"a": 10.51, "c": 8.504}, "sites": [["Ag", "8d", 0.4021, 0.25, 0.125], ["Ba", "4a", 0, 0, 0], ["Br", "16e", 0.0147, 0.6965, 0.9139]]}}, "notes_on_the_results": {"notes": ["Through its 4 Br, Ag shares edges with 2 Ba, and corners with 4 Ag (Ag–Br–Ag 105°) and 4 Ba. Through its 8 Br, Ba shares edges with 4 Ag and 4 Ba, and corners with 8 Ag.", "The formation energy is relative to fcc Ag, bcc Ba and solid Br₂.", "No moments survive from a start with parallel spins.", "The band gap is indirect, from a point near k = (0.07, 0, 0.21) to Γ. At their nearest, the two edges' k-points lie 0.16 Å⁻¹ apart. The least direct gap lies at Γ. Here k is in the reciprocal axes of the conventional cell."], "on_the_method": {"known_error": "On compounds with a large volume per atom in our tests, it missed measured formation enthalpies by 0.06 eV per atom and volumes by 1.7% on average. Its competing phases and elements may have used any of our builds. Put on one zero, their energies agreed within 0.13 meV per atom in nine of ten, but about one magnetic run in fifty ended in another state."}}, "run_times": {"relaxation_and_ground_state": ["The learned potential PET-MAD, first guess at the structure, which DFT may not use (14 atoms): 14 s on 4 vCPUs (AMD EPYC).", "r²SCAN+rVV10 single point, 2 runs (14 atoms): 21 s (3×3×3 k-mesh, spin-polarised) and 31 s (5×5×5 k-mesh) on 4 vCPUs (Intel Xeon).", "r²SCAN+rVV10 relaxation (14 atoms, 3×3×3 k-mesh, 7 steps): 33 s on 4 vCPUs (Intel Xeon).", "r²SCAN+rVV10 single point with band energies (14 atoms, 3×3×3 k-mesh, bands at 38 k-points): 22 s on 16 vCPUs (Intel Xeon).", "r²SCAN+rVV10 single point with band energies, 2 runs (14 atoms, 3×3×3 k-mesh): 25 s (bands at 15 k-points) and 57 s (bands at 17 k-points) on 4 vCPUs (Intel Xeon).", "Together these used 18 vCPU-minutes."]}}